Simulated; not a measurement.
{"material": "amorphous SiO₂/largely crystalline HfO₂ with an oxide layer of 50% Bi and 50% Ca", "family": "dipole layers between amorphous silica and largely crystalline hafnia", "design": {"dopant": "Ca", "codopant": "Bi", "share": 50}, "added_cations_1e14_per_cm2": {"Bi": 3.63, "Ca": 3.63}, "method": "Learned potentials made this structure. NEP89 quenched the two films, and PET-MAD relaxed them, and then, with every mass set to 25 u, melted the middle of the stack at 5000 K, held it at 3200 K for 4.5 ps, cooled it to 1400 K in 9 ps and then to 100 K, and relaxed it. r²SCAN at 500 eV (PAW, Γ point, dipole correction) then relaxed it for up to 12 steps, towards 0.12 eV/Å. Atoms tagged 0 stayed where the potentials put them, and those tagged 2 moved as one body. The undoped stacks' and crystalline oxides' values were calculated beforehand in the DFT code, with the same PAW files. A threshold shift is the vacuum step of a blank, which is the same stack with a layer of HfO₂, less this stack's.", "check_against_measurements": "This method missed its check: for six elements, differences between mean shifts were 0.32 V off, where 0.25 was allowed and predicting no change gives 0.44. That supports a large change's direction, and not its size. The other quantities are unchecked. No measured shift was compared for Bi. No measured shift was compared for Ca.", "limits": "There is no silicon channel, gate metal or fixed charge, and the layer was put at the interface by hand. The potentials have no explicit long-range electrostatics. PET-MAD's energies favour large dipoles more than r²SCAN's do, so it probably exaggerates differences between layers. The slab's free faces can set its gap. The melt's height is fixed by an assumed volume for each oxide, which the added thickness mostly repeats.", "note": "This is one small glass. Its step scatters from glass to glass by 0.6 to 1.2 V, depending on the layer, so only the mean of many is a prediction. A state's shares are as the DFT code divides it among the atoms, and another division would give other shares.", "zero_of_the_shifts": "The blank only adds HfO₂ to HfO₂, which should shift nothing, yet its vacuum step lies 0.26 ± 0.05 V from that of the stack with no layer, for an unknown cause. So the zero of these shifts is unsure by about that much, and those from the blank were mostly more negative than the measured ones.", "threshold_shift_of_all_cells_V": {"mean": -0.897, "standard_error": 0.081, "cells": 127, "mean_from_the_stack_with_no_layer": -0.626}, "r2SCAN": {"vacuum_step_hafnia_less_silica_eV": -0.362, "slab_gap_eV": 3.482, "highest_filled_state_shares": {"Si": 0.0, "O": 0.95, "Hf": 0.04, "Bi": 0.0, "Ca": 0.0}, "lowest_empty_state_shares": {"Si": 0.01, "O": 0.44, "Hf": 0.04, "Bi": 0.49, "Ca": 0.01}, "threshold_shift_V": -1.942, "largest_force_left_eV_per_angstrom": 0.077, "dopants": {"Bi": {"effective_coordination_number": 4.04, "oxygen_bond_angstrom": 2.232, "share_of_its_oxygens_on_Si": 0.6, "share_of_its_oxygens_on_Hf": 0.47}, "Ca": {"effective_coordination_number": 4.57, "oxygen_bond_angstrom": 2.318, "share_of_its_oxygens_on_Si": 0.56, "share_of_its_oxygens_on_Hf": 0.5}}, "Si_O_Si_bridges": 40, "oxygens_on_one_Si": 16, "O_O_bonds": 0}, "structure_from_the_learned_potentials": {"cell_angstrom": [10.5, 10.5, 29.0], "elements": "Si O Si Si Si O O Si O O Si O O O O O Si O Si O O O O Si O Si Si O O O O Si O O O Si Si Si O O O Si Si Si Si O Si O O O O O O Si O O Si O O O O O O O O O Si O O Si O O Hf Hf O O O O Hf O Hf O O O O O O O Hf O O O O Hf Hf O O O Hf Hf O O Hf Hf O O O Hf O O O O O O O Hf Hf O Hf O O O O O O O O Hf O Hf O Hf Hf O O Hf O Hf O Hf O Hf Hf O Bi Bi O Bi Ca O O O Ca O O O O Ca Ca O Bi O", "tags": "000101000001100001110101011000110100001110110110101011000011010011101011212221211122111211212222122122212211221122212211112211121211211221221111111111111111111111", "positions_angstrom": [[4.517, 4.554, 6.123], [3.075, 4.313, 6.817], [4.161, 9.939, 6.14], [4.17, 7.825, 12.83], [8.043, 7.101, 6.206], [4.26, 0.674, 10.172], [4.951, 3.144, 5.467], [3.866, 0.668, 8.621], [1.1, 3.578, 8.483], [8.564, 9.489, 8.572], [5.426, 1.963, 6.484], [7.044, 8.41, 13.416], [0.422, 1.672, 12.224], [9.339, 2.092, 8.212], [1.422, 2.11, 6.376], [8.844, 5.83, 5.61], [1.598, 0.598, 6.957], [5.755, 5.599, 17.754], [4.297, 0.339, 11.765], [9.681, 8.104, 13.466], [9.036, 8.365, 6.268], [3.314, 4.535, 11.853], [6.899, 2.22, 7.049], [6.543, 6.811, 13.473], [2.257, 0.732, 8.435], [2.274, 5.432, 12.69], [9.373, 9.366, 9.98], [7.51, 6.721, 7.704], [4.508, 1.939, 7.838], [8.569, 0.456, 6.315], [6.416, 6.317, 14.976], [8.388, 7.98, 12.58], [5.689, 4.797, 7.23], [9.238, 3.106, 14.657], [2.621, 10.382, 5.921], [6.006, 6.187, 8.002], [9.541, 4.578, 6.325], [8.461, 1.982, 6.83], [2.782, 7.036, 12.491], [5.663, 5.918, 9.558], [9.4, 0.43, 10.479], [9.264, 9.726, 7.104], [1.97, 5.782, 15.718], [7.714, 2.766, 15.145], [1.624, 3.633, 6.93], [3.07, 1.131, 12.491], [1.553, 0.824, 13.091], [5.227, 0.574, 5.669], [4.235, 9.23, 11.993], [0.638, 4.596, 6.066], [0.76, 5.522, 12.166], [5.017, 7.252, 7.282], [1.447, 9.713, 13.063], [6.633, 2.304, 12.377], [9.304, 4.631, 7.959], [4.519, 5.859, 5.132], [5.155, 7.275, 5.655], [0.322, 10.137, 7.149], [7.865, 1.164, 15.623], [6.155, 3.448, 11.357], [6.736, 7.377, 5.271], [5.307, 6.711, 12.438], [4.384, 8.617, 5.234], [4.37, 9.854, 7.78], [7.928, 6.303, 12.674], [9.802, 3.208, 10.448], [9.607, 1.759, 11.281], [8.979, 3.137, 5.808], [3.463, 6.042, 16.358], [10.008, 3.449, 8.844], [2.261, 5.034, 14.276], [8.252, 2.084, 12.117], [3.725, 3.023, 22.348], [2.026, 6.733, 19.79], [8.968, 1.612, 21.862], [3.727, 1.65, 23.822], [1.977, 4.141, 22.045], [7.186, 0.255, 19.968], [0.226, 3.026, 22.343], [8.968, 10.488, 18.2], [5.482, 1.544, 19.707], [1.789, 2.751, 18.16], [5.473, 1.612, 21.862], [3.722, 6.91, 23.793], [1.132, 7.152, 15.401], [0.186, 8.035, 20.176], [4.314, 8.054, 14.402], [1.98, 9.397, 22.034], [5.462, 6.521, 19.707], [6.964, 8.777, 16.397], [7.225, 4.471, 23.866], [5.436, 8.006, 18.348], [3.722, 4.468, 23.868], [0.228, 8.281, 22.314], [5.473, 5.619, 23.431], [8.974, 4.138, 22.051], [9.064, 2.684, 18.12], [3.731, 9.707, 23.852], [8.978, 0.356, 23.439], [0.248, 9.358, 18.534], [5.473, 4.138, 22.056], [0.227, 4.471, 23.86], [7.228, 8.277, 22.318], [7.214, 4.049, 18.266], [0.224, 6.91, 23.786], [5.471, 6.866, 21.84], [3.711, 2.75, 20.218], [8.975, 6.583, 19.656], [5.482, 9.395, 22.036], [1.977, 6.87, 21.835], [3.816, 0.302, 19.866], [1.986, 0.004, 18.141], [7.222, 1.653, 23.823], [0.229, 9.708, 23.852], [0.227, 1.652, 23.813], [8.956, 1.408, 19.754], [3.729, 8.278, 22.315], [7.222, 6.911, 23.794], [5.164, 7.121, 16.387], [3.7, 8.055, 20.223], [8.971, 5.234, 18.103], [7.183, 5.467, 19.887], [8.969, 6.867, 21.836], [7.232, 9.708, 23.857], [7.294, 2.798, 20.132], [0.408, 5.516, 19.704], [0.252, 0.303, 19.955], [1.977, 5.619, 23.424], [9.019, 7.964, 18.148], [7.222, 3.024, 22.349], [0.172, 2.828, 20.201], [7.3, 9.282, 18.56], [8.975, 5.618, 23.426], [5.724, 0.948, 12.288], [7.298, 7.992, 20.147], [5.48, 0.356, 23.44], [1.981, 1.614, 21.86], [0.158, 3.992, 18.4], [8.977, 9.396, 22.034], [1.98, 0.356, 23.438], [6.624, 2.822, 13.909], [2.036, 1.494, 19.706], [3.654, 9.31, 18.553], [4.067, 9.018, 16.571], [1.998, 9.136, 15.289], [5.815, 10.425, 15.848], [0.288, 8.705, 9.94], [4.579, 4.193, 10.212], [0.814, 7.918, 11.862], [5.545, 2.83, 18.202], [3.637, 5.58, 19.532], [8.432, 8.551, 11.084], [3.718, 4.056, 17.904], [1.369, 1.243, 14.643], [0.06, 9.59, 16.309], [5.639, 0.102, 17.978], [1.957, 8.002, 18.24], [9.462, 4.461, 12.813], [9.166, 7.845, 15.762], [7.208, 3.741, 16.275], [10.141, 1.356, 16.09], [1.174, 4.889, 16.799]]}, "structure_after_r2SCAN": {"cell_angstrom": [10.5, 10.5, 29.0], "elements": "Si O Si Si Si O O Si O O Si O O O O O Si O Si O O O O Si O Si Si O O O O Si O O O Si Si Si O O O Si Si Si Si O Si O O O O O O Si O O Si O O O O O O O O O Si O O Si O O Hf Hf O O O O Hf O Hf O O O O O O O Hf O O O O Hf Hf O O O Hf Hf O O Hf Hf O O O Hf O O O O O O O Hf Hf O Hf O O O O O O O O Hf O Hf O Hf Hf O O Hf O Hf O Hf O Hf Hf O Bi Bi O Bi Ca O O O Ca O O O O Ca Ca O Bi O", "tags": "000101000001100001110101011000110100001110110110101011000011010011101011212221211122111211212222122122212211221122212211112211121211211221221111111111111111111111", "positions_angstrom": [[4.517, 4.554, 6.123], [3.075, 4.313, 6.817], [4.161, 9.939, 6.14], [4.312, 8.161, 12.913], [8.043, 7.101, 6.206], [4.334, 0.782, 10.144], [4.951, 3.144, 5.467], [3.866, 0.668, 8.621], [1.1, 3.578, 8.483], [8.564, 9.489, 8.572], [5.426, 1.963, 6.484], [7.162, 8.798, 13.425], [0.448, 1.835, 12.164], [9.339, 2.092, 8.212], [1.422, 2.11, 6.376], [8.844, 5.83, 5.61], [1.598, 0.598, 6.957], [5.992, 6.277, 17.792], [4.368, 0.63, 11.764], [9.807, 8.551, 13.476], [9.036, 8.365, 6.268], [3.474, 4.851, 11.954], [6.899, 2.22, 7.049], [6.689, 7.198, 13.575], [2.257, 0.732, 8.435], [2.454, 5.802, 12.758], [9.399, 9.54, 9.981], [7.51, 6.721, 7.704], [4.508, 1.939, 7.838], [8.569, 0.456, 6.315], [6.588, 6.816, 15.105], [8.507, 8.326, 12.628], [5.689, 4.797, 7.23], [9.376, 3.682, 14.512], [2.621, 10.382, 5.921], [6.006, 6.187, 8.002], [9.541, 4.578, 6.325], [8.461, 1.982, 6.83], [2.948, 7.387, 12.49], [5.658, 5.977, 9.559], [9.323, 0.613, 10.455], [9.264, 9.726, 7.104], [2.186, 6.389, 15.738], [7.912, 3.341, 15.121], [1.624, 3.633, 6.93], [3.111, 1.473, 12.356], [1.646, 1.162, 13.065], [5.227, 0.574, 5.669], [4.365, 9.548, 12.065], [0.638, 4.596, 6.066], [0.939, 5.864, 12.229], [5.017, 7.252, 7.282], [1.619, 10.048, 13.152], [6.705, 2.619, 12.458], [9.304, 4.631, 7.959], [4.519, 5.859, 5.132], [5.155, 7.275, 5.655], [0.322, 10.137, 7.149], [8.128, 1.763, 15.657], [6.305, 3.754, 11.392], [6.736, 7.377, 5.271], [5.453, 7.043, 12.551], [4.384, 8.617, 5.234], [4.37, 9.854, 7.78], [8.074, 6.659, 12.8], [9.765, 3.332, 10.441], [9.585, 1.902, 11.316], [8.979, 3.137, 5.808], [3.635, 6.677, 16.454], [10.008, 3.449, 8.844], [2.514, 5.542, 14.364], [8.282, 2.236, 12.206], [3.986, 3.799, 22.345], [2.284, 7.485, 19.794], [9.229, 2.388, 21.86], [3.988, 2.426, 23.819], [2.239, 4.917, 22.043], [7.453, 0.981, 19.943], [0.487, 3.802, 22.34], [9.24, 11.229, 18.173], [5.746, 2.275, 19.714], [2.046, 3.492, 18.192], [5.734, 2.388, 21.859], [3.984, 7.686, 23.79], [1.351, 7.74, 15.343], [0.456, 8.786, 20.178], [4.436, 8.445, 14.474], [2.241, 10.173, 22.031], [5.73, 7.248, 19.741], [7.205, 9.408, 16.386], [7.486, 5.247, 23.863], [5.675, 8.706, 18.357], [3.983, 5.244, 23.865], [0.49, 9.056, 22.311], [5.734, 6.395, 23.429], [9.235, 4.914, 22.048], [9.331, 3.394, 18.104], [3.992, 10.482, 23.849], [9.239, 1.132, 23.437], [0.506, 10.075, 18.558], [5.734, 4.914, 22.053], [0.488, 5.247, 23.858], [7.489, 9.053, 22.315], [7.464, 4.759, 18.243], [0.486, 7.686, 23.783], [5.732, 7.642, 21.837], [3.981, 3.498, 20.203], [9.223, 7.303, 19.674], [5.744, 10.171, 22.034], [2.239, 7.646, 21.833], [4.08, 1.044, 19.842], [2.228, 0.735, 18.135], [7.484, 2.428, 23.82], [0.491, 10.484, 23.849], [0.488, 2.428, 23.81], [9.214, 2.148, 19.758], [3.99, 9.054, 22.313], [7.484, 7.687, 23.792], [5.358, 7.752, 16.425], [3.936, 8.83, 20.214], [9.203, 5.972, 18.092], [7.448, 6.198, 19.897], [9.23, 7.643, 21.834], [7.493, 10.483, 23.854], [7.559, 3.542, 20.114], [0.663, 6.274, 19.679], [0.502, 1.041, 19.958], [2.238, 6.395, 23.422], [9.266, 8.688, 18.176], [7.484, 3.8, 22.346], [0.415, 3.576, 20.204], [7.554, 9.995, 18.547], [9.236, 6.394, 23.424], [5.735, 1.313, 12.334], [7.542, 8.734, 20.144], [5.741, 1.132, 23.438], [2.242, 2.39, 21.858], [0.391, 4.715, 18.411], [9.239, 10.172, 22.032], [2.242, 1.132, 23.435], [6.718, 3.212, 13.965], [2.291, 2.23, 19.711], [3.92, 10.049, 18.542], [4.348, 9.713, 16.546], [2.204, 9.721, 15.351], [6.044, 11.053, 15.839], [0.36, 8.982, 9.979], [4.616, 4.299, 10.31], [0.963, 8.276, 11.933], [5.812, 3.525, 18.195], [3.893, 6.338, 19.569], [8.489, 8.722, 11.082], [3.98, 4.75, 17.989], [1.508, 1.698, 14.574], [0.252, 10.187, 16.311], [5.886, 0.794, 17.958], [2.21, 8.73, 18.205], [9.57, 4.822, 12.638], [9.416, 8.349, 15.843], [7.471, 4.351, 16.25], [10.31, 1.913, 16.139], [1.305, 5.548, 16.778]]}, "run_times": ["melt and quench of 2 cells with the learned potential PET-MAD, 64 runs (162 atoms): 3,067 to 6,773 s each on 4 vCPUs (AMD EPYC, Intel Xeon).", "r²SCAN relaxation, 128 runs (162 atoms): 112 to 903 s each on 16 vCPUs (AMD EPYC, Intel Xeon).", "HSE06 single point, 4 runs (162 atoms): 463 to 796 s each on 16 vCPUs (AMD EPYC)."]}